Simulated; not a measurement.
{"material": "amorphous Ge₂₉Te₇₁", "family": "selector and phase-change alloys", "design": {"base": "Te", "second": "Ge", "second_percent": 29, "third": null, "third_percent": 0, "fourth": null, "fourth_percent": 0}, "nominal_atomic_percent": {"Ge": 29.0, "Te": 71.0}, "method": "One cell of this glass, which learned potentials quenched from the melt and DFT then relaxed. One cell's values scatter about the glass's. The melts were cooled under a load, which was chosen to bring six trial glasses near their measured densities. So fast a quench leaves more disorder than a real glass has, and the composition may really crystallise or unmix. VASP then calculated the cells in r²SCAN+rVV10 at one k-point, without spin. A cell counts as relaxed if no force is over 0.15 eV/Å. A learned potential proposes how the ions follow a strain or a field, and directions in which it slides are pinned. That can leave one cell's modulus a fifth too high. The moduli are Voigt's averages, an upper bound. Neighbours are counted within 0.4 Å of the sum of their covalent radii but not across four-membered rings, and their means are over the atoms. The mean bond length averages each kind of bond's median. The formation energy is from the elements' crystals and molecules, whose runs had their own cutoff and k-meshes, with no correction. The electrons' responses are plain r²SCAN's. The spectrum is of independent electrons on a finer mesh, with the empty bands raised by HSE06's shift. Tauc's line is fitted where α is 100,000 to 400,000 per cm. The index is at 1550 nm, from that spectrum alone. The index leaves out the defects' absorption, below the Tauc gap or under 0.25 eV in r²SCAN. A nearly gapless cell's index can be a fifth from the others'.", "check_against_measurements": {"summary": "Against measurements on chalcogenide films and glasses, this method's mean error, and its root-mean-square error in a change, were: density 3% low and 4% (32 cases, and 1 with no value); Young's modulus 14% low and 20% (32 cases); index 7% high and 11% (18 cases); dielectric constant κ 4% high and 24% (8 cases, and 2 with no value); Tauc gap 22% low and 29% (27 cases). Over amorphous materials of all sorts, they were 1% high and 2% for 50 bond lengths, and 1% high and 13% for 53 coordination numbers. Between like materials the Tauc gap did no better than predicting no change. There were too few cases to judge dielectric constant κ. No formation energy or thermal conductivity was compared.", "properties": {"density": {"bar": "met", "least_change_taken_as_resolved": "10%"}, "Young's modulus": {"bar": "missed, with an error in a change of 20%, against a bar of 13% and 44% for predicting no change", "least_change_taken_as_resolved": "22%"}, "refractive index": {"bar": "missed, with an error in a change of 11%, against a bar of 3.5% and 22% for predicting no change", "least_change_taken_as_resolved": "13%"}, "mean bond length": {"bar": "missed, with an error in a change of 2.7% among films, against a bar of 2% and 22% for predicting no change", "least_change_taken_as_resolved": "4%"}, "mean coordination number": {"bar": "missed, with an error in a change of 13% (15% among films), against a bar of 10% and 69% for predicting no change", "least_change_taken_as_resolved": "17%"}}, "failed": {"Tauc gap, between like materials": "an error in a change of 29%, against a bar of 9% and 24% for predicting no change"}}, "atoms_in_the_cell": {"Ge": 29, "Te": 71}, "density_g_per_cm3": 5.286, "youngs_modulus_gpa": 18.5, "mean_coordination": 2.58, "mean_bond_length_angstrom": 2.667, "formation_energy_ev_per_atom": 0.059, "bulk_modulus_gpa": 14.183, "shear_modulus_gpa": 7.212, "failures": [], "structure_from_the_learned_potential": {"cubic_cell_side_angstrom": 15.13, "positions_angstrom": {"Ge": [[15.119, 4.25, 7.509], [1.235, 0.76, 7.338], [9.701, 2.749, 4.413], [6.559, 1.652, 14.302], [12.586, 9.261, 4.045], [8.629, 2.287, 10.872], [7.689, 4.174, 1.604], [3.129, 11.601, 7.381], [2.06, 6.879, 6.146], [10.986, 14.191, 4.362], [8.462, 7.027, 5.482], [13.346, 7.66, 7.373], [10.092, 1.287, 7.915], [5.095, 5.695, 3.837], [10.661, 11.847, 1.633], [14.938, 5.476, 11.734], [2.698, 0.676, 2.54], [14.038, 11.504, 11.829], [4.504, 2.83, 11.431], [11.468, 5.044, 14.002], [8.77, 6.759, 12.358], [6.312, 2.372, 2.689], [2.246, 3.979, 8.456], [9.516, 10.688, 5.078], [0.06, 3.355, 14.648], [10.588, 12.843, 12.983], [3.884, 12.417, 3.509], [15.078, 7.149, 14.86], [9.502, 8.841, 8.923]], "Te": [[12.423, 11.264, 13.925], [9.466, 7.054, 14.804], [11.43, 1.273, 3.105], [7.275, 10.966, 11.361], [0.794, 12.309, 8.377], [9.822, 14.644, 0.764], [7.071, 9.493, 5.59], [10.243, 12.448, 10.434], [3.985, 3.438, 3.026], [3.482, 7.725, 4.117], [4.428, 11.637, 14.971], [5.767, 11.103, 2.228], [1.512, 9.261, 14.811], [10.735, 3.49, 6.653], [13.339, 5.566, 8.916], [3.907, 9.732, 9.146], [7.47, 1.476, 4.825], [1.625, 5.339, 14.029], [1.04, 12.699, 12.724], [8.818, 12.895, 3.52], [12.949, 13.163, 10.079], [2.392, 10.853, 4.993], [1.773, 1.314, 15.029], [5.031, 13.365, 7.48], [10.393, 5.01, 11.401], [6.5, 5.261, 5.924], [9.736, 9.059, 11.541], [10.248, 9.256, 2.844], [9.182, 6.476, 8.093], [0.338, 1.191, 3.714], [0.484, 8.859, 6.873], [0.695, 14.179, 5.463], [11.112, 14.181, 6.951], [6.189, 6.583, 11.76], [14.88, 9.238, 10.794], [5.982, 0.231, 1.255], [2.197, 13.203, 1.697], [4.076, 7.67, 0.418], [8.543, 12.385, 14.566], [3.436, 6.261, 8.303], [6.561, 6.575, 1.774], [7.588, 1.202, 8.54], [1.955, 3.046, 10.859], [12.959, 12.781, 3.332], [14.428, 0.062, 0.487], [11.282, 1.504, 10.191], [13.094, 7.102, 13.142], [10.785, 0.331, 13.368], [7.601, 10.506, 8.227], [4.48, 3.229, 14.006], [14.361, 14.786, 12.894], [14.055, 1.956, 7.413], [4.767, 12.08, 10.48], [4.645, 14.515, 4.841], [14.62, 9.645, 2.512], [5.579, 9.265, 13.811], [12.715, 11.271, 5.766], [1.481, 14.664, 9.645], [8.499, 3.371, 14.427], [0.631, 4.986, 5.134], [13.655, 3.162, 12.54], [4.712, 0.264, 10.986], [3.35, 2.223, 6.923], [12.206, 6.951, 5.185], [12.07, 9.665, 8.49], [13.754, 3.845, 1.566], [9.809, 4.861, 2.917], [2.252, 9.311, 11.916], [6.275, 4.317, 10.128], [7.205, 0.123, 12.267], [14.374, 6.68, 2.157]]}}, "structure_relaxed_by_dft": {"cubic_cell_side_angstrom": 15.194, "positions_angstrom": {"Ge": [[0.022, 4.274, 7.526], [1.288, 0.734, 7.344], [9.755, 2.782, 4.399], [6.471, 1.672, 14.402], [12.602, 9.3, 4.026], [9.015, 2.038, 11.121], [7.645, 4.235, 1.624], [3.1, 11.691, 7.43], [2.117, 6.957, 6.199], [11.124, 14.281, 4.343], [8.535, 7.061, 5.422], [13.404, 7.675, 7.339], [10.275, 1.337, 7.956], [5.067, 5.709, 3.894], [10.697, 11.938, 1.581], [14.922, 5.451, 11.775], [2.672, 0.72, 2.525], [14.069, 11.43, 11.835], [4.431, 2.868, 11.519], [11.544, 4.975, 14.125], [8.799, 6.662, 12.465], [6.291, 2.433, 2.75], [2.254, 4.042, 8.502], [9.562, 10.81, 5.028], [0.087, 3.412, 14.748], [10.604, 12.894, 13.058], [3.937, 12.477, 3.504], [15.126, 7.267, 14.849], [9.566, 8.792, 8.955]], "Te": [[12.458, 11.284, 13.95], [9.498, 7.067, 14.896], [11.481, 1.322, 3.052], [7.37, 10.883, 11.465], [0.734, 12.367, 8.391], [9.788, 14.805, 0.766], [7.187, 9.622, 5.642], [10.196, 12.445, 10.518], [3.92, 3.439, 3.129], [3.576, 7.837, 4.218], [4.423, 11.638, 15.005], [5.818, 11.215, 2.175], [1.567, 9.357, 14.848], [10.871, 3.507, 6.61], [13.388, 5.577, 8.88], [3.985, 9.888, 9.219], [7.552, 1.484, 4.824], [1.599, 5.432, 13.966], [0.994, 12.742, 12.657], [8.914, 13.066, 3.439], [12.915, 13.086, 10.083], [2.439, 10.934, 5.02], [1.727, 1.272, 15.048], [5.029, 13.448, 7.521], [10.392, 4.826, 11.542], [6.567, 5.308, 5.935], [9.831, 8.921, 11.598], [10.269, 9.362, 2.803], [9.277, 6.439, 8.027], [0.282, 1.22, 3.673], [0.462, 8.907, 6.818], [0.587, 14.285, 5.45], [11.18, 14.259, 6.949], [6.245, 6.574, 11.741], [15.027, 9.166, 10.842], [5.959, 0.277, 1.318], [2.206, 13.271, 1.742], [3.953, 7.722, 0.483], [8.565, 12.464, 14.667], [3.47, 6.31, 8.365], [6.488, 6.624, 1.825], [7.825, 1.283, 8.736], [1.878, 3.153, 10.908], [13.057, 12.786, 3.348], [14.483, 0.019, 0.482], [11.592, 1.529, 10.174], [13.071, 7.109, 13.204], [10.847, 0.324, 13.422], [7.677, 10.508, 8.318], [4.407, 3.263, 14.109], [14.298, 14.741, 12.945], [14.183, 1.97, 7.369], [4.966, 12.18, 10.557], [4.63, 14.556, 4.902], [14.636, 9.784, 2.5], [5.511, 9.241, 13.873], [12.768, 11.275, 5.8], [1.434, 14.687, 9.657], [8.397, 3.448, 14.468], [0.755, 5.024, 5.164], [13.648, 3.162, 12.702], [4.497, 0.28, 11.184], [3.409, 2.247, 7.041], [12.309, 6.947, 5.119], [12.136, 9.66, 8.494], [13.867, 4.006, 1.599], [9.809, 4.888, 2.892], [2.333, 9.426, 11.933], [6.333, 4.229, 10.271], [6.968, 0.043, 12.419], [14.665, 6.8, 2.154]]}}, "run_times": ["melt and quench on a learned NEP in LAMMPS, and an anneal on PET-MAD-S 1.6, 6 runs (100 atoms): 954 to 1,323 s each on 4 vCPUs (AMD EPYC).", "r²SCAN+rVV10 relaxation in VASP, 6 runs (100 atoms): 780 to 1,800 s each on 16 vCPUs (AMD EPYC, Intel Xeon).", "r²SCAN response to a field in VASP, with no result, 2 runs: 62 to 106 s each on 16 vCPUs (Intel Xeon).", "r²SCAN+rVV10 elastic constants in VASP, 6 runs (100 atoms): 850 to 1,568 s each on 16 vCPUs (AMD EPYC, Intel Xeon).", "HSE06 levels in VASP, 4 runs (100 atoms): 187 to 1,286 s each on 16 vCPUs (AMD EPYC, Intel Xeon).", "r²SCAN optical spectrum in VASP, 4 runs (100 atoms): 486 to 1,096 s each on 16 vCPUs (AMD EPYC, Intel Xeon).", "r²SCAN response to a field in VASP, 2 runs (100 atoms): 4,077 to 4,292 s each on 16 vCPUs (AMD EPYC).", "r²SCAN+rVV10 force constants in VASP, 2 runs (100 atoms): 515 to 1,008 s each on 16 vCPUs (AMD EPYC, Intel Xeon)."]}